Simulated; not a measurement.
{"material": "amorphous Si₅₅B₄₅ oxide", "family": "silicate glasses and oxynitrides", "design": {"base": "Si", "second": "B", "second_percent": 45, "third": null, "third_percent": 0, "fourth": null, "fourth_percent": 0, "nitrogen": 0}, "nominal_atomic_percent": {"B": 16.22, "O": 63.96, "Si": 19.82}, "method": "One cell of this glass, which learned potentials quenched from the melt and DFT then relaxed. One cell's values scatter about the glass's. Springs kept the hot anions from pairing. So fast a quench leaves more disorder than a real glass has, and the composition may really crystallise or unmix. VASP then calculated the cells in r²SCAN+rVV10 at one k-point, without spin. A cell counts as relaxed if no force is over 0.15 eV/Å. A learned potential proposes how the ions follow a strain or a field, and directions in which it slides are pinned. That can leave one cell's modulus a fifth too high. The moduli are Voigt's averages, an upper bound. Neighbours are counted within 1.32 times the cation's usual distance to its three nearest anions, and their means are over the cations. The mean bond length averages each kind of bond's median. The formation energy is from the elements' crystals and molecules, whose runs had their own cutoff and k-meshes, with no correction. The electrons' responses are plain r²SCAN's. The spectrum is of independent electrons on a finer mesh, with the empty bands raised by HSE06's shift. Tauc's line is fitted where α is 30,000 to 200,000 per cm, and no gap is given where it ends well below the cells' lowest transitions. The index is at 633 nm, from ε∞ in a finite field, with that spectrum's dispersion.", "check_against_measurements": {"summary": "Against measurements on dense films and bulk glasses of oxides and oxynitrides, this method's mean error, and its root-mean-square error in a change, were: density 1% low and 5% (45 cases); Young's modulus 18% low and 21% (29 cases); index 1% high and 3% (34 cases); dielectric constant κ 3% low and 37% (76 cases); Tauc gap 13% low and 23% (31 cases, and 1 with no value). Over amorphous materials of all sorts, they were 1% high and 2% for 50 bond lengths, and 1% high and 13% for 53 coordination numbers. No formation energy or thermal conductivity was compared.", "properties": {"density": {"bar": "met", "least_change_taken_as_resolved": "12%"}, "Young's modulus": {"bar": "missed, with an error in a change of 21% (23% among films), against a bar of 11% and 64% for predicting no change", "least_change_taken_as_resolved": "26%"}, "refractive index": {"bar": "missed, with an error in a change of 4.1% among films, against a bar of 3.5% and 19% for predicting no change", "least_change_taken_as_resolved": "7%"}, "dielectric constant κ": {"bar": "missed, with an error in a change of 37% (45% among films), against a bar of 15% and 90% for predicting no change", "least_change_taken_as_resolved": "57%"}, "Tauc gap": {"bar": "missed, with an error in a change of 23%, against a bar of 9% and 39% for predicting no change", "least_change_taken_as_resolved": "26%"}, "mean bond length": {"bar": "missed, with an error in a change of 2.7% among films, against a bar of 2% and 22% for predicting no change", "least_change_taken_as_resolved": "4%"}, "mean coordination number": {"bar": "missed, with an error in a change of 13% (15% among films), against a bar of 10% and 69% for predicting no change", "least_change_taken_as_resolved": "17%"}}}, "atoms_in_the_cell": {"B": 16, "O": 62, "Si": 19}, "density_g_per_cm3": 2.2, "youngs_modulus_gpa": 48.992, "mean_coordination": 3.514, "mean_bond_length_angstrom": 1.524, "formation_energy_ev_per_atom": -2.76, "static_dielectric_constant": 3.917, "refractive_index": 1.49, "tauc_gap_ev": 8.204, "bulk_modulus_gpa": 25.782, "shear_modulus_gpa": 20.702, "electronic_dielectric_constant": 2.198, "hse06_gap_between_levels_at_gamma_ev": 7.476, "failures": [], "structure_from_the_learned_potential": {"cubic_cell_side_angstrom": 10.888, "positions_angstrom": {"B": [[1.568, 7.356, 5.725], [10.772, 9.497, 2.27], [2.636, 5.74, 1.397], [5.659, 6.35, 1.832], [9.636, 0.045, 8.096], [10.045, 0.901, 2.924], [0.273, 6.551, 9.515], [3.476, 10.24, 7.79], [5.383, 5.51, 8.402], [1.08, 10.474, 8.057], [1.592, 9.022, 3.854], [2.498, 1.652, 1.451], [6.355, 10.382, 10.833], [3.398, 2.655, 8.296], [7.773, 8.895, 6.292], [9.572, 5.093, 3.086]], "O": [[0.249, 7.027, 5.803], [10.073, 10.661, 2.154], [3.269, 5.331, 0.238], [6.684, 9.954, 9.571], [4.972, 8.244, 5.1], [2.481, 4.871, 2.439], [1.518, 2.621, 1.552], [4.507, 10.046, 6.953], [10.571, 6.952, 8.352], [7.267, 2.232, 9.627], [6.921, 6.616, 4.26], [4.544, 2.285, 8.103], [1.303, 3.153, 4.083], [9.209, 3.837, 0.525], [6.846, 9.83, 5.877], [2.637, 1.031, 0.25], [1.148, 7.43, 10.042], [2.474, 6.74, 6.536], [2.141, 3.041, 8.42], [4.724, 10.766, 4.39], [3.721, 10.497, 9.112], [4.881, 6.923, 2.805], [3.32, 1.307, 2.509], [9.317, 10.153, 9.168], [9.366, 1.967, 2.446], [2.48, 9.833, 3.188], [7.949, 8.589, 7.646], [6.452, 5.758, 7.584], [10.714, 0.962, 4.124], [5.479, 5.042, 1.506], [2.121, 6.993, 1.542], [0.207, 8.827, 1.133], [8.322, 8.186, 10.516], [2.182, 10.153, 7.311], [8.544, 8.29, 5.316], [0.713, 2.281, 6.365], [10.789, 10.693, 7.408], [8.776, 1.025, 7.679], [2.359, 0.886, 4.915], [6.74, 9.693, 1.063], [8.923, 5.773, 6.653], [6.547, 7.034, 1.083], [0.352, 4.732, 7.241], [0.031, 5.327, 10.103], [7.802, 3.474, 7.37], [10.775, 4.661, 2.569], [8.432, 4.351, 2.889], [8.46, 5.213, 9.222], [4.148, 5.425, 7.86], [9.499, 6.279, 3.749], [7.064, 2.573, 1.331], [5.539, 5.381, 9.743], [5.68, 0.654, 0.132], [9.758, 2.99, 9.069], [8.315, 8.214, 2.538], [4.562, 5.693, 5.171], [1.159, 10.643, 9.411], [0.287, 8.997, 3.486], [4.909, 3.096, 10.806], [2.071, 8.27, 4.868], [2.645, 9.265, 0.268], [2.666, 4.151, 6.156]], "Si": [[6.235, 2.152, 10.878], [2.563, 10.596, 10.241], [7.901, 5.064, 7.698], [4.763, 4.691, 0.102], [1.54, 8.121, 0.545], [10.465, 6.131, 6.969], [8.051, 9.15, 9.197], [3.51, 5.516, 6.377], [8.328, 7.38, 3.975], [1.271, 3.826, 2.641], [9.622, 4.347, 9.966], [8.359, 2.384, 8.437], [1.014, 1.773, 4.858], [5.323, 6.87, 4.363], [5.251, 9.761, 5.568], [3.282, 0.25, 3.742], [8.493, 3.146, 1.786], [7.548, 8.289, 1.087], [1.418, 3.572, 7.016]]}}, "structure_relaxed_by_dft": {"cubic_cell_side_angstrom": 10.863, "positions_angstrom": {"B": [[1.58, 7.355, 5.696], [10.7, 9.461, 2.257], [2.649, 5.765, 1.479], [5.684, 6.306, 1.85], [9.592, 0.055, 8.055], [10.003, 0.883, 2.95], [0.285, 6.513, 9.512], [3.471, 10.214, 7.758], [5.356, 5.515, 8.41], [1.066, 10.45, 8.018], [1.557, 9.029, 3.842], [2.524, 1.681, 1.428], [6.323, 10.326, 10.788], [3.363, 2.646, 8.326], [7.785, 8.89, 6.256], [9.551, 5.095, 3.039]], "O": [[0.257, 7.044, 5.81], [10.007, 10.635, 2.15], [3.278, 5.332, 0.322], [6.649, 9.887, 9.527], [4.956, 8.205, 5.102], [2.475, 4.902, 2.528], [1.556, 2.661, 1.549], [4.507, 10.027, 6.924], [10.55, 6.936, 8.359], [7.225, 2.218, 9.576], [6.934, 6.633, 4.244], [4.497, 2.247, 8.125], [1.201, 3.164, 4.085], [9.209, 3.745, 0.501], [6.84, 9.801, 5.838], [2.635, 1.058, 0.224], [1.178, 7.37, 10.051], [2.493, 6.702, 6.469], [2.115, 3.06, 8.436], [4.716, 10.722, 4.354], [3.708, 10.454, 9.086], [4.875, 6.876, 2.805], [3.352, 1.322, 2.475], [9.271, 10.171, 9.154], [9.341, 1.98, 2.52], [2.408, 9.879, 3.169], [7.963, 8.579, 7.608], [6.432, 5.798, 7.603], [10.704, 0.906, 4.139], [5.516, 4.993, 1.524], [2.137, 7.024, 1.597], [0.176, 8.799, 1.115], [8.325, 8.156, 10.478], [2.175, 10.139, 7.271], [8.575, 8.304, 5.283], [0.704, 2.257, 6.378], [10.744, 10.649, 7.37], [8.723, 1.021, 7.612], [2.39, 0.951, 4.894], [6.715, 9.643, 1.049], [8.891, 5.793, 6.644], [6.578, 6.992, 1.112], [0.343, 4.731, 7.207], [0.036, 5.278, 10.079], [7.744, 3.489, 7.334], [10.746, 4.67, 2.5], [8.4, 4.37, 2.83], [8.438, 5.185, 9.21], [4.131, 5.388, 7.851], [9.501, 6.262, 3.741], [7.051, 2.523, 1.314], [5.507, 5.37, 9.75], [5.65, 0.627, 0.107], [9.724, 2.964, 8.995], [8.353, 8.208, 2.515], [4.604, 5.639, 5.173], [1.15, 10.64, 9.372], [0.253, 8.955, 3.468], [4.881, 3.074, 10.796], [2.07, 8.288, 4.849], [2.621, 9.267, 0.28], [2.667, 4.107, 6.142]], "Si": [[6.206, 2.125, 10.838], [2.55, 10.585, 10.212], [7.869, 5.075, 7.682], [4.755, 4.668, 0.138], [1.534, 8.108, 0.563], [10.438, 6.14, 6.96], [8.043, 9.122, 9.162], [3.521, 5.47, 6.354], [8.35, 7.383, 3.958], [1.262, 3.845, 2.646], [9.605, 4.299, 9.931], [8.307, 2.375, 8.377], [0.999, 1.768, 4.862], [5.33, 6.839, 4.362], [5.246, 9.73, 5.541], [3.282, 0.277, 3.716], [8.471, 3.114, 1.781], [7.56, 8.257, 1.078], [1.406, 3.561, 7.014]]}}, "run_times": ["melt and quench on the learned potential PET-MAD-S 1.6, 6 runs (97 to 100 atoms): 2,860 to 4,270 s each on 4 vCPUs (AMD EPYC, Intel Xeon).", "r²SCAN+rVV10 relaxation in VASP, 6 runs (97 to 100 atoms): 281 to 829 s each on 16 vCPUs (AMD EPYC, Intel Xeon).", "r²SCAN response to a field in VASP, 4 runs (97 to 100 atoms): 679 to 1,193 s each on 16 vCPUs (AMD EPYC, Intel Xeon).", "r²SCAN response to a field in VASP (again, by damped steps, as the Born charges had missed their sum rule), 3 runs (100 atoms): 1,005 to 2,899 s each on 16 vCPUs (AMD EPYC, Intel Xeon).", "r²SCAN+rVV10 force constants in VASP, 4 runs (97 to 100 atoms): 400 to 661 s each on 16 vCPUs (AMD EPYC).", "r²SCAN+rVV10 elastic constants in VASP, 6 runs (97 to 100 atoms): 642 to 1,083 s each on 16 vCPUs (AMD EPYC, Intel Xeon).", "HSE06 levels in VASP, 4 runs (97 to 100 atoms): 73 to 115 s each on 16 vCPUs (AMD EPYC, Intel Xeon).", "r²SCAN optical spectrum in VASP, 4 runs (97 to 100 atoms): 381 to 436 s each on 16 vCPUs (AMD EPYC, Intel Xeon)."]}